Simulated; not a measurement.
{"formula": "Y3Mg3PtCuZn", "space_group": "P-6", "property": "plasma frequency and Fermi velocity", "method": {"name": "r²SCAN", "program": "The DFT code and BoltzTraP2 26.3.1", "known_error": "In our tests on 28 metals, its plasma frequencies missed the measured ones by 13% in the median and were mostly too high, most of all in the magnets Fe and FeSn, at 1.7 and 2.6 times the measured."}, "notes": ["BoltzTraP2 interpolated the bands from 312 irreducible k-points. The sums over the Fermi surface are at 300 K, without spin–orbit coupling. The plasma frequency is Drude's, unscreened. All electrons are taken to have one mean free path λ, which isn't calculated. Correlations that make electrons heavier are left out."], "values": {"plasma_frequency_eV": 3.74, "rms_fermi_velocity_1e5_m_per_s": 3.88, "resistivity_times_mean_free_path_1e-16_ohm_m2": 15.6, "lowest_plasma_frequency_eV": 3.26, "highest_plasma_frequency_eV": 4.54, "resistivity_times_mean_free_path_along_best_axis_1e-16_ohm_m2": 9.69, "resistivity_times_mean_free_path_along_worst_axis_1e-16_ohm_m2": 22.4}, "structure": {"cell": {"a": 7.586, "c": 3.936}, "sites": [["Y", "3j", 0.3176, 0.0715, 0], ["Mg", "3k", 0.0901, 0.6635, 0.5], ["Pt", "1b", 0, 0, 0.5], ["Cu", "1c", "1/3", "2/3", 0], ["Zn", "1f", "2/3", "1/3", 0.5]], "relaxed_in": "r²SCAN", "starting_structure": "a calculated one from the Open Quantum Materials Database"}, "ground_state": {"method": "r²SCAN", "program": "dft", "energy_above_hull_meV_per_atom": 0, "magnetic_order": "none"}, "notes_on_the_results": {"notes": ["The plasma frequency is 3.26 eV in the ab plane and 4.54 along c, with a root mean square of 3.74. On their own k-mesh, these sums have 0.77 states per eV and atom at the Fermi level.", "The resistivity times λ is 22.4 × 10⁻¹⁶ Ω m² in the ab plane and 9.69 along c, with a harmonic mean of 15.6."]}, "run_times": {"this_property": ["r²SCAN single point with band energies (9 atoms, 270 k-points, bands at 56 k-points): 21 s on 4 vCPUs (AMD EPYC).", "r²SCAN single point with band energies, 4 runs (9 atoms, 270 k-points): from 13 s (bands at 126 k-points) to 18 s (bands at 320 k-points) on 16 vCPUs (AMD EPYC), summing to 65 s.", "BoltzTraP2, band interpolation and Boltzmann transport, 3 runs (9 atoms, 6 bands): from 5 s (126 irreducible k-points) to 6 s (312 irreducible k-points) on 4 vCPUs (AMD EPYC), summing to 17 s.", "Together these used 20 vCPU-minutes."]}}